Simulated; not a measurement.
{"formula": "BeF2", "space_group": "P6_222", "property": "effective masses", "method": {"name": "r²SCAN without spin–orbit coupling or phonons, as the bare bands' conductivity masses, averaged over each edge's carriers at 300 K", "program": "The DFT code and BoltzTraP2 26.3.1", "known_error": "We have no test on bands as narrow as its holes', whose masses depend strongly on the functional, and whose real carriers often hop as small polarons, while in our tests the electrons' masses of 12 semiconductors were 8% off HSE06's."}, "notes": ["A carrier's mass is the harmonic mean over directions.", "The distance to the next band is the least at one k-point, among the states within 0.1 eV of the edge.", "The remaining notes are on the crystal's structure and ground state.", "A real form can lie above another if it is made at high pressure or temperature. DFT can also misrank two forms, as r²SCAN puts rutile above anatase, and hcp Co above bcc.", "The gap of a halide in r²SCAN is typically 25 to 35% too narrow, by our tests."], "caution": "The crystal's structure or ground state is in some doubt; see the notes after the results.", "structure": {"cell": {"a": 4.862, "c": 5.33}, "sites": [["Be", "3c", 0.5, 0, 0], ["F", "6j", 0.2093, 0.4186, 0.5]], "relaxed_in": "r²SCAN", "starting_structure": "a calculated one from the Materials Project"}, "values": {"electron_mass_mₑ": 0.68, "electron_masses_by_direction_mₑ": {"in the ab plane": 0.68, "along c": 0.67}, "electron_density_of_states_mass_mₑ": 0.67, "effective_density_of_conduction_states_at_300_K_per_cm3": 1.4e+19, "conduction_bottom_at": "Γ", "distance_to_the_next_conduction_band_eV": 3.84, "hole_mass_mₑ": 9.2, "hole_masses_by_direction_mₑ": {"in the ab plane": 13, "along c": 5.7}, "hole_density_of_states_mass_mₑ": 19, "effective_density_of_valence_states_at_300_K_per_cm3": 2.1e+21, "valence_top_at": "M", "distance_to_the_next_valence_band_eV": 0.0}, "ground_state": {"method": "r²SCAN", "program": "dft", "energy_above_hull_meV_per_atom": 10, "magnetic_order": "none"}, "notes_on_the_results": {"notes": ["The remaining notes are on the crystal's structure and ground state.", "The crystal lies 10 meV per atom above another structure of this formula, a measured one (COD 4324085) in space group P3_121."]}, "run_times": {"this_property": ["r²SCAN single point with band energies, 3 runs (9 atoms, 5×5×5 k-mesh): from 5 s (bands at 40 k-points) to 14 s (bands at 60 k-points) on 4 vCPUs (AMD EPYC), summing to 30 s.", "r²SCAN single point with band energies, 2 runs (9 atoms, 5×5×5 k-mesh, bands at 320 k-points): 7 to 9 s each on 16 vCPUs (AMD EPYC).", "BoltzTraP2, band interpolation and Boltzmann transport (9 atoms, 5 bands, 298 irreducible k-points): 7 s on 4 vCPUs (Intel Xeon).", "Together these used 6.7 vCPU-minutes."]}}